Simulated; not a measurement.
{"series": "The ions of ZrEt₄₋ₙClₙ, in the gas", "what_changes": "the number of Et ligands that Cl replaces, n", "about": "These values are gathered from the members' own records, and the series may have further members that aren't given here. A pair of members is compared in the methods that have both. The methods disagree on it if two put it in opposite orders, each by more than any stated margin, and it's otherwise too close to tell if one is within that margin. Signs are counted likewise. A percentage is null where the mean size is within the margin. Agreement between methods doesn't show that they're right.", "quantities": [{"quantity": "the vertical ionisation energy, in eV", "methods_and_checks": ["Single points in PySCF, in a triple-zeta basis with diffuse functions (quadruple zeta for CCSD(T)), on ωB97X-D3(BJ) structures, with a shared spin–orbit shift and, unless the value is vertical, zero-point energy. A member may never have been made. The check that follows covers only the members that are marked as within it. On 24 measured vertical ionisation energies of transition metals' compounds (d⁰ and d¹⁰ halides and oxides, metallocenes and two carbonyls), ωB97M-V is off by a mean of 0.22 eV (2.3%), which passes the limit of 5% that was set beforehand, as do its trends."], "members": [{"member": "ZrEt4", "ωB97M-V": 8.63, "PBE0-D3(BJ)": 8.18, "r²SCAN-D4": 7.9, "B2GP-PLYP-D3(BJ)": 8.53}, {"member": "ZrEtCl3", "ωB97M-V": 9.83, "PBE0-D3(BJ)": 9.66, "r²SCAN-D4": 9.48, "B2GP-PLYP-D3(BJ)": 9.75, "CCSD(T)": 9.85}, {"member": "ZrCl4", "note": "It's within the check.", "ωB97M-V": 11.99, "PBE0-D3(BJ)": 11.48, "r²SCAN-D4": 11.17, "B2GP-PLYP-D3(BJ)": 11.8, "CCSD(T)": 12.01}], "agreement": {"margin": 0.05, "all methods": {"on_each_member's_sign": {"agree": 3, "disagree": 0}, "on_each_pair's_order": {"agree": 3, "disagree": 0}}, "PBE0-D3(BJ) against ωB97M-V": {"on_each_member's_sign": {"agree": 3, "disagree": 0}, "on_each_pair's_order": {"agree": 3, "disagree": 0}, "mean_difference": -0.377, "mean_absolute_difference_as_percent_of_the_mean_size": 3.7, "mean_absolute_difference_in_changes_between_members_as_percent_of_their_mean_size": 10.1}, "r²SCAN-D4 against ωB97M-V": {"on_each_member's_sign": {"agree": 3, "disagree": 0}, "on_each_pair's_order": {"agree": 3, "disagree": 0}, "mean_difference": -0.633, "mean_absolute_difference_as_percent_of_the_mean_size": 6.2, "mean_absolute_difference_in_changes_between_members_as_percent_of_their_mean_size": 14.0}, "B2GP-PLYP-D3(BJ) against ωB97M-V": {"on_each_member's_sign": {"agree": 3, "disagree": 0}, "on_each_pair's_order": {"agree": 3, "disagree": 0}, "mean_difference": -0.123, "mean_absolute_difference_as_percent_of_the_mean_size": 1.2, "mean_absolute_difference_in_changes_between_members_as_percent_of_their_mean_size": 3.3}, "CCSD(T) against ωB97M-V": {"on_each_member's_sign": {"agree": 2, "disagree": 0}, "on_each_pair's_order": {"agree": 1, "disagree": 0}, "mean_difference": 0.02, "mean_absolute_difference_as_percent_of_the_mean_size": 0.2, "mean_absolute_difference_in_changes_between_members_as_percent_of_their_mean_size": 0.0}}}, {"quantity": "the adiabatic ionisation energy, in eV", "methods_and_checks": ["Single points in PySCF, in a triple-zeta basis with diffuse functions (quadruple zeta for CCSD(T)), on ωB97X-D3(BJ) structures, with a shared spin–orbit shift and, unless the value is vertical, zero-point energy. A member may never have been made. Each ion has the lowest form that any start reached. Other isomers weren't searched for, and may lie lower. The check that follows covers only the members that are marked as within it. On 23 measured adiabatic ionisation energies of transition metals' compounds (small oxides, carbonyls, Cp compounds and three monofluorides), ωB97M-V is off by a mean of 0.22 eV (2.9%), which passes the limit of 5% that was set beforehand, as do its trends."], "members": [{"member": "ZrEt4", "note": "ZrEt4⁺ has 2 new Zr–C contacts at a bonding distance (2.59, 2.62 Å) and 3 new Zr–H contacts at a bonding distance (2.15, 2.19, 2.24 Å). So this value isn't comparable with an intact ion's.", "ωB97M-V": 7.19, "PBE0-D3(BJ)": 7.05, "r²SCAN-D4": 6.94, "B2GP-PLYP-D3(BJ)": 7.18}, {"member": "ZrEtCl3", "ωB97M-V": 8.97, "PBE0-D3(BJ)": 8.83, "r²SCAN-D4": 8.7, "B2GP-PLYP-D3(BJ)": 8.92, "CCSD(T)": 9.02}, {"member": "ZrCl4", "ωB97M-V": 11.3, "PBE0-D3(BJ)": 11.11, "r²SCAN-D4": 11.08, "B2GP-PLYP-D3(BJ)": 11.29, "CCSD(T)": 11.4}], "agreement": {"margin": 0.05, "all methods": {"on_each_member's_sign": {"agree": 3, "disagree": 0}, "on_each_pair's_order": {"agree": 3, "disagree": 0}}, "PBE0-D3(BJ) against ωB97M-V": {"on_each_member's_sign": {"agree": 3, "disagree": 0}, "on_each_pair's_order": {"agree": 3, "disagree": 0}, "mean_difference": -0.157, "mean_absolute_difference_as_percent_of_the_mean_size": 1.7, "mean_absolute_difference_in_changes_between_members_as_percent_of_their_mean_size": 1.2}, "r²SCAN-D4 against ωB97M-V": {"on_each_member's_sign": {"agree": 3, "disagree": 0}, "on_each_pair's_order": {"agree": 3, "disagree": 0}, "mean_difference": -0.247, "mean_absolute_difference_as_percent_of_the_mean_size": 2.7, "mean_absolute_difference_in_changes_between_members_as_percent_of_their_mean_size": 1.2}, "B2GP-PLYP-D3(BJ) against ωB97M-V": {"on_each_member's_sign": {"agree": 3, "disagree": 0}, "on_each_pair's_order": {"agree": 3, "disagree": 0}, "mean_difference": -0.0233, "mean_absolute_difference_as_percent_of_the_mean_size": 0.3, "mean_absolute_difference_in_changes_between_members_as_percent_of_their_mean_size": 1.0}, "CCSD(T) against ωB97M-V": {"on_each_member's_sign": {"agree": 2, "disagree": 0}, "on_each_pair's_order": {"agree": 1, "disagree": 0}, "mean_difference": 0.075, "mean_absolute_difference_as_percent_of_the_mean_size": 0.7, "mean_absolute_difference_in_changes_between_members_as_percent_of_their_mean_size": 2.1}}}, {"quantity": "the adiabatic electron affinity, in eV", "methods_and_checks": ["Single points in PySCF, in a triple-zeta basis with diffuse functions (quadruple zeta for CCSD(T)), on ωB97X-D3(BJ) structures, with a shared spin–orbit shift and, unless the value is vertical, zero-point energy. A member may never have been made. Each ion has the lowest form that any start reached. Other isomers weren't searched for, and may lie lower. The check that follows covers only the members that are marked as within it. On 36 measured adiabatic electron affinities of transition metals' compounds (mostly oxides and carbonyls, with only two halides), ωB97M-V is off by a mean of 0.20 eV (9.8%), which passes the limit of 12% that was set beforehand, as do its trends."], "members": [{"member": "ZrEt4", "ωB97M-V": 0.1, "PBE0-D3(BJ)": 0.08, "r²SCAN-D4": 0.09, "B2GP-PLYP-D3(BJ)": 0.01}, {"member": "ZrEtCl3", "ωB97M-V": 1.25, "PBE0-D3(BJ)": 1.15, "r²SCAN-D4": 1.12, "B2GP-PLYP-D3(BJ)": 1.1, "CCSD(T)": 1.16}, {"member": "ZrCl4", "ωB97M-V": 1.69, "PBE0-D3(BJ)": 1.58, "r²SCAN-D4": 1.51, "B2GP-PLYP-D3(BJ)": 1.53, "CCSD(T)": 1.57}], "agreement": {"margin": 0.05, "all methods": {"on_each_member's_sign": {"agree": 2, "disagree": 0, "too_close_to_tell": 1}, "on_each_pair's_order": {"agree": 3, "disagree": 0}}, "PBE0-D3(BJ) against ωB97M-V": {"on_each_member's_sign": {"agree": 3, "disagree": 0}, "on_each_pair's_order": {"agree": 3, "disagree": 0}, "mean_difference": -0.0767, "mean_absolute_difference_as_percent_of_the_mean_size": 7.6, "mean_absolute_difference_in_changes_between_members_as_percent_of_their_mean_size": 5.7}, "r²SCAN-D4 against ωB97M-V": {"on_each_member's_sign": {"agree": 3, "disagree": 0}, "on_each_pair's_order": {"agree": 3, "disagree": 0}, "mean_difference": -0.107, "mean_absolute_difference_as_percent_of_the_mean_size": 10.5, "mean_absolute_difference_in_changes_between_members_as_percent_of_their_mean_size": 10.7}, "B2GP-PLYP-D3(BJ) against ωB97M-V": {"on_each_member's_sign": {"agree": 2, "disagree": 0, "too_close_to_tell": 1}, "on_each_pair's_order": {"agree": 3, "disagree": 0}, "mean_difference": -0.133, "mean_absolute_difference_as_percent_of_the_mean_size": 13.2, "mean_absolute_difference_in_changes_between_members_as_percent_of_their_mean_size": 4.4}, "CCSD(T) against ωB97M-V": {"on_each_member's_sign": {"agree": 2, "disagree": 0}, "on_each_pair's_order": {"agree": 1, "disagree": 0}, "mean_difference": -0.105, "mean_absolute_difference_as_percent_of_the_mean_size": 7.1, "mean_absolute_difference_in_changes_between_members_as_percent_of_their_mean_size": 6.8}}}, {"quantity": "the peak of the total cross section for ionisation by electrons, in Å²", "methods_and_checks": ["The binary-encounter-Bethe (BEB) model, on PySCF's Hartree–Fock orbitals with its threshold moved to DFT's ionisation energy, or on G₀W₀'s levels from ωB97X-D3(BJ). Both have core potentials beyond Ne. On 1 measured peak cross section of a transition metal's compound, BEB on Hartree–Fock's levels is off by 0.30 Å² (2.0%), but that is too few to judge."], "members": [{"member": "ZrEt4", "BEB on Hartree–Fock's levels": 28.7, "BEB on G₀W₀'s levels": 31.4}, {"member": "ZrEtCl3", "BEB on Hartree–Fock's levels": 18.0, "BEB on G₀W₀'s levels": 20.5}, {"member": "ZrCl4", "BEB on Hartree–Fock's levels": 15.4, "BEB on G₀W₀'s levels": 17.3}], "agreement": {"BEB on G₀W₀'s levels against BEB on Hartree–Fock's levels": {"on_each_member's_sign": {"agree": 3, "disagree": 0}, "on_each_pair's_order": {"agree": 3, "disagree": 0}, "mean_difference": 2.37, "mean_absolute_difference_as_percent_of_the_mean_size": 11.4, "mean_absolute_difference_in_changes_between_members_as_percent_of_their_mean_size": 6.0}}}, {"quantity": "the mean static electronic polarisability, in Å³", "methods_and_checks": ["ωB97M-V without its VV10 term, in PySCF, with all electrons in x2c-TZVPPall and diffuse functions. The polarisability is the electronic part alone, from the dipole in small static fields. The check that follows covers only the members that are marked as within it. On 16 measured polarisabilities (of hydrides, halides, three metallocenes and OsO4), ωB97M-V is off by a mean of 0.31 Å³ (3.6%), which passes the limit of 6% that was set beforehand, as do its trends."], "members": [{"member": "ZrEt4", "ωB97M-V": 22.3}, {"member": "ZrEtCl3", "ωB97M-V": 16.2}, {"member": "ZrCl4", "ωB97M-V": 14.3}]}]}